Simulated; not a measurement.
{"formula": "HfS2", "space_group": "P-3m1", "property": "a dopant's or impurity's charge states, levels and formation energy", "of": {"defect": "Ru on Hf's site"}, "series": ["Guests on Hf's site in HfS2 (P-3m1)", "Ru on Hf's site in different crystals"], "results": {"r²SCAN+rVV10": {"method": {"name": "r²SCAN+rVV10 supercell at one k-point, searched from several starting structures in PBEsol, corrected for its size, and set against HSE06's band edges, with the energies of the states that are stable or nearly so from a larger supercell of 108 atoms at four k-points", "program": "VASP 6.6.1 for the supercells and the alignment of the band edges, and our DFT code for the host's permittivities, gap in HSE06 and competing phases, with our own scripts for the search, the relaxations and the size correction", "known_error": "As it's run here, against 33 measured levels of 4d and 5d metals on a site (21 in Si or Ge), this method was 0.18 eV off on average, or 14% of the gap (35% at worst), and mostly too high, where guessing mid-gap is 26% off. Any that it didn't find in the gap (5) count as at its edge. That passed our mark. The tests of the method as it's run here weren't blind: the calculation, and our rules for which values count, were refined after results on those cases had been seen, though nothing was fitted to them. Formation energies were checked only for 8 interstitial 3d metals in Si, and were 0.43 eV (16%) from measured ones on average, and mostly too low.", "formation_energies": "They are VASP's, all lowered by 0.11 eV, which is our DFT code's difference from it on single points at a charge of −1, each with its own elements. That is because VASP's PAW files here are lighter."}, "values": {"host_band_gap_in_HSE06_eV": 1.85, "stable_charges": [1, 0, -1, -2], "further_charges_may_be_stable": true, "transition_levels": [{"charges": "+1/0", "above_valence_band_eV": 0.31, "below_conduction_band_eV": 1.54}, {"charges": "0/-1", "above_valence_band_eV": 0.69, "below_conduction_band_eV": 1.16}, {"charges": "-1/-2", "above_valence_band_eV": 1.18, "below_conduction_band_eV": 0.68}], "formation_energy_with_fermi_level_at_valence_band_top_eV": {"+1": 1.74, "0": 2.05, "-1": 2.74, "-2": 3.91}, "formation_energy_with_fermi_level_in_mid_gap_eV": 1.81, "growth_for_these_energies": {"favours_the_defect": "most", "chemical_potentials_from_elements_at_0_K_eV": {"Ru": -1.91, "Hf": -5.1}, "in_equilibrium_with": ["solid RuS₂ from the Materials Project"]}, "unpaired_electrons": {"+1": 3, "0": 2, "-1": 1, "-2": 0}}, "bader_charges": {"method": "Bader's partition of r²SCAN+rVV10's density in our DFT code, on VASP's structures and spins, in units of e. They are usually much smaller than formal charges.", "by_the_cell's_charge": {"+1": {"guest": 1.08, "atom_that_it_replaces": 2.25, "nearest_neighbours": [{"element": "S", "count": 6, "mean_charge": -0.86, "in_the_perfect_crystal": -1.12}]}, "0": {"guest": 1.0, "atom_that_it_replaces": 2.25, "nearest_neighbours": [{"element": "S", "count": 6, "mean_charge": -0.92, "in_the_perfect_crystal": -1.12}]}, "−1": {"guest": 0.85, "atom_that_it_replaces": 2.25, "nearest_neighbours": [{"element": "S", "count": 6, "mean_charge": -0.97, "in_the_perfect_crystal": -1.12}]}, "−2": {"guest": 0.66, "atom_that_it_replaces": 2.25, "nearest_neighbours": [{"element": "S", "count": 6, "mean_charge": -1.01, "in_the_perfect_crystal": -1.12}]}}}, "second_code": {"method": "Our DFT code repeated the stable states in r²SCAN+rVV10 as single points on VASP's structures and spins, with its own PAW files and its own energies of the elements. It then searched each for a lower electronic state, with the spin free and the atoms held. The structures, the band edges, any change in a larger supercell and any hydrogen-like estimate are taken from the first calculation, so those aren't checked.", "levels_above_valence_band": {"(+1/0)": {"VASP_eV": 0.31, "dft_eV": 0.29, "difference_as_percent_of_the_gap": -1.0}, "(0/−1)": {"VASP_eV": 0.69, "dft_eV": 0.68, "difference_as_percent_of_the_gap": -0.6}, "(−1/−2)": {"VASP_eV": 1.18, "dft_eV": 1.17, "difference_as_percent_of_the_gap": -0.2}}, "formation_energy_from_the_elements_in_mid_gap": {"VASP_eV": 5.12, "dft_eV": 5.01, "difference_as_percent": -2.2}, "search_by_charge": {"+1": "It found no state more than 0.05 eV lower.", "0": "It found no state more than 0.05 eV lower.", "−1": "It found no state more than 0.05 eV lower.", "−2": "It found no state more than 0.05 eV lower."}}, "g0w0": {"method": "Our DFT code ran G₀W₀ from r²SCAN, without spin–orbit coupling, on the host's own cell, with a k-mesh of 5×5×3, and on the defect's closed shells, with the supercell's 54 sites and one k-point. A closed shell's quasiparticle gives the level with the atoms held, and our own code corrects that for the cell's size, taking its charge as a point. VASP's energy of the relaxation that follows is added where an electron leaves, and subtracted where one arrives. A level that takes several electrons at once is the mean of its steps. These levels weren't converged in the cell's size or checked against measurements, and a d or f level can depend strongly on the functional from which G₀W₀ starts.", "host's_gap_eV": 2.15, "levels": {"(−1/−2)": {"r²SCAN+rVV10's_level_as_percent_of_HSE06's_gap": 63, "doubt": "Our DFT code warned of this quasiparticle, or it mixes several of r²SCAN's orbitals.", "G₀W₀'s_level_above_its_valence_band_eV": 1.45, "as_percent_of_its_gap": 67, "steps": [{"from_charge": -2, "to_charge": -1, "G₀W₀'s_level_with_the_atoms_held_eV": 1.3, "r²SCAN+rVV10's_relaxation_energy_eV": 0.44, "change_in_a_larger_supercell_eV": -0.29}]}}}}, "HSE06": {"method": {"name": "HSE06 supercell at one k-point, with the atoms relaxed from where r²SCAN+rVV10 left them after a search in PBEsol, and corrected for its size, with r²SCAN+rVV10's changes of energy in a larger supercell of 108 atoms at four k-points", "program": "Our DFT code, after the semilocal runs in VASP 6.6.1, with our own scripts for the search, the relaxations and the size correction", "known_error": "As it's run here, against 33 measured levels of 4d and 5d metals on a site (21 in Si or Ge), this method was 0.12 eV off on average, or 10% of the gap (32% at worst), and mostly too high, where guessing mid-gap is 26% off. Any that it didn't find in the gap (6) count as at its edge. That passed our mark. The tests of the method as it's run here weren't blind: the calculation, and our rules for which values count, were refined after results on those cases had been seen, though nothing was fitted to them."}, "values": {"host_band_gap_eV": 1.86, "stable_charges": [0, -1, -2], "transition_levels": [{"charges": "0/-1", "above_valence_band_eV": 0.6, "below_conduction_band_eV": 1.26}, {"charges": "-1/-2", "above_valence_band_eV": 1.3, "below_conduction_band_eV": 0.56}], "capture_of_a_carrier": {"check_of_the_relaxation_energy": {"method": "r²SCAN+rVV10 in VASP, on its own structures, corrected for each cell's size", "in_the_first_supercell_at_one_k_point_eV": 0.35, "in_108_atoms_with_four_k_points_eV": 0.31}, "charge_before": 0, "captures": "electron", "zero_phonon_line_eV": 1.26, "relaxation_energy_eV": 0.33, "mean_phonon_energy_meV": 31, "huang_rhys_factor": 10.8, "classical_barrier_to_nonradiative_capture_eV": 0.65, "emission_peak_if_radiative_eV": 0.93, "emission_width_at_300_K_eV": 0.33}}}, "DD-RSH-CAM": {"method": {"name": "DD-RSH-CAM supercell at one k-point, with the atoms relaxed from where r²SCAN+rVV10 left them after a search in PBEsol, and corrected for its size, with r²SCAN+rVV10's changes of energy in a larger supercell of 108 atoms at four k-points", "program": "Our DFT code, after the semilocal runs in VASP 6.6.1, with our own scripts for the search, the relaxations and the size correction", "known_error": "As it's run here, against 31 measured levels of 4d and 5d metals on a site (21 in Si or Ge), this method was 0.17 eV off on average, or 13% of the gap (32% at worst), and mostly too high, where guessing mid-gap is 25% off. Any that it didn't find in the gap (6) count as at its edge. That passed our mark. It gave no value for 2 more. The tests of the method as it's run here weren't blind: the calculation, and our rules for which values count, were refined after results on those cases had been seen, though nothing was fitted to them."}, "values": {"host_band_gap_eV": 2.07, "stable_charges": [1, 0, -1, -2], "transition_levels": [{"charges": "+1/0", "above_valence_band_eV": 0.08, "below_conduction_band_eV": 1.99}, {"charges": "0/-1", "above_valence_band_eV": 0.75, "below_conduction_band_eV": 1.32}, {"charges": "-1/-2", "above_valence_band_eV": 1.51, "below_conduction_band_eV": 0.56}], "capture_of_a_carrier": {"check_of_the_relaxation_energy": {"method": "r²SCAN+rVV10 in VASP, on its own structures, corrected for each cell's size", "in_the_first_supercell_at_one_k_point_eV": 0.35, "in_108_atoms_with_four_k_points_eV": 0.31}, "charge_before": 0, "captures": "electron", "zero_phonon_line_eV": 1.32, "relaxation_energy_eV": 0.33, "mean_phonon_energy_meV": 33, "huang_rhys_factor": 10.1, "classical_barrier_to_nonradiative_capture_eV": 0.73, "emission_peak_if_radiative_eV": 0.98, "emission_width_at_300_K_eV": 0.33}}}}, "formation_energy_from_the_elements_in_mid_gap": {"about": "The guest comes from its element at 0 K, and any atom that it replaces returns to its own, so no compound limits their chemical potentials. The Fermi level is in the middle of HSE06's gap, and each method has its own lowest charge there. The elements have r²SCAN's structures and magnetic orders in each method, but for weak moments and moves worth under 0.05 eV, and any change that r²SCAN found in a larger supercell is added in each. Unless it's noted otherwise, the r²SCAN and rev-vdW-DF2 values are VASP's, shifted by our DFT code's difference from it on single points in r²SCAN. The HSE06 value comes from the same code and supercells as its levels, with no dispersion forces. The rev-vdW-DF2 value comes from single points in VASP on r²SCAN's structures and spins, at each charge within 0.5 eV of the lowest in r²SCAN. HSE06's and rev-vdW-DF2's formation energies haven't been checked against measurements. HSE06's value rests on elemental Hf and Ru, and a hybrid is poorly suited to a metal with partly filled d bands.", "r²SCAN+rVV10": {"program": "VASP, shifted towards our DFT code", "charge": -1, "energy_eV": 5.01}, "HSE06": {"program": "our DFT code", "charge": -1, "energy_eV": 4.56, "by_charge_with_fermi_level_at_valence_band_top_eV": {"0": 4.89, "−1": 5.5, "−2": 6.8}}, "rev-vdW-DF2": {"program": "VASP, shifted towards our DFT code", "charge": -1, "energy_eV": 4.73}, "agreement": {"on_the_sign": "they agree", "spread_eV": 0.45, "spread_as_percent_of_the_mean_size": 9}}, "explaining_quantities": {"about": "These are for the first supercell, and the charges that came out stable, except those whose energy is only an estimate. Each functional relaxes from the last one's structure, and stops once it's predicted to gain under 8 meV more (16 in r²SCAN, after its first step), so distances may be a few hundredths of an Å off its own minimum, or still the last one's. One k-point can split bonds that should be equal, by as much as 6% for a soft centre in a narrow gap, and so a splitting of that size doesn't show a real distortion. A guest's move off its site may be false too. Orbitals are Kohn–Sham ones at the supercell's one k-point, which misses the band edges, and count from that functional's own valence-band top with no correction for the cell's charge, so they aren't transition levels. The nearest atoms needn't all be bonded.", "host_band_edges_on_r²SCAN+rVV10's_structure_with_the_mean_potentials_aligned": {"r²SCAN+rVV10": {"valence_band_top_eV": 0.0, "conduction_band_bottom_eV": 1.35}, "HSE06": {"valence_band_top_eV": -0.3, "conduction_band_bottom_eV": 1.55}}, "host_static_permittivity_in_r²SCAN_principal_values": [5.4, 35.5, 35.5], "r²SCAN+rVV10": {"moments_and_shares": "within VASP's atomic spheres", "nearest_atoms_of_the_replaced_atom_Å": {"S": [2.54, 2.54, 2.54, 2.54, 2.54, 2.54]}, "by_charge": {"+1": {"nearest_atoms_Å": {"S": [2.39, 2.41, 2.41, 2.45, 2.45, 2.46]}, "guest_off_its_site_Å": 0.08, "largest_move_of_a_host_atom_Å": 0.13, "the_cell's_moment_μB": 3, "moment_on_the_guest_μB": 1.81, "highest_filled_orbital": {"eV": -0.24, "percent_on_the_guest": 1}, "lowest_empty_orbital": {"eV": -0.01, "percent_on_the_guest": 62}}, "0": {"nearest_atoms_Å": {"S": [2.38, 2.45, 2.45, 2.46, 2.46, 2.47]}, "guest_off_its_site_Å": 0.06, "largest_move_of_a_host_atom_Å": 0.13, "the_cell's_moment_μB": 2, "moment_on_the_guest_μB": 1.47, "highest_filled_orbital": {"eV": 0.04, "percent_on_the_guest": 59}, "lowest_empty_orbital": {"eV": 0.49, "percent_on_the_guest": 68}}, "-1": {"nearest_atoms_Å": {"S": [2.45, 2.45, 2.45, 2.46, 2.49, 2.49]}, "guest_off_its_site_Å": 0.02, "largest_move_of_a_host_atom_Å": 0.11, "the_cell's_moment_μB": 1, "moment_on_the_guest_μB": 0.86, "highest_filled_orbital": {"eV": 0.55, "percent_on_the_guest": 68}, "lowest_empty_orbital": {"eV": 1.19, "percent_on_the_guest": 75}}, "-2": {"nearest_atoms_Å": {"S": [2.44, 2.45, 2.48, 2.48, 2.52, 2.52]}, "guest_off_its_site_Å": 0.19, "largest_move_of_a_host_atom_Å": 0.18, "the_cell's_moment_μB": 0, "highest_filled_orbital": {"eV": 0.97, "percent_on_the_guest": 72}, "lowest_empty_orbital": {"eV": 1.38, "percent_on_the_guest": 0}}}}, "HSE06": {"moments_and_shares": "Hirshfeld's and Voronoi's, in our DFT code", "nearest_atoms_of_the_replaced_atom_Å": {"S": [2.54, 2.54, 2.54, 2.54, 2.54, 2.54]}, "by_charge": {"0": {"nearest_atoms_Å": {"S": [2.37, 2.43, 2.43, 2.43, 2.44, 2.45]}, "guest_off_its_site_Å": 0.03, "largest_move_of_a_host_atom_Å": 0.14, "the_cell's_moment_μB": 2, "moment_on_the_guest_μB": 1.5, "highest_filled_orbital": {"eV": -0.19, "percent_on_the_guest": 2}, "lowest_empty_orbital": {"eV": 1.17, "percent_on_the_guest": 56}}, "-1": {"nearest_atoms_Å": {"S": [2.44, 2.44, 2.44, 2.44, 2.47, 2.48]}, "guest_off_its_site_Å": 0.01, "largest_move_of_a_host_atom_Å": 0.11, "the_cell's_moment_μB": 1, "moment_on_the_guest_μB": 0.84, "highest_filled_orbital": {"eV": 0.28, "percent_on_the_guest": 43}, "lowest_empty_orbital": {"eV": 2.01, "percent_on_the_guest": 0}}, "-2": {"nearest_atoms_Å": {"S": [2.45, 2.45, 2.47, 2.48, 2.5, 2.5]}, "guest_off_its_site_Å": 0.16, "largest_move_of_a_host_atom_Å": 0.17, "the_cell's_moment_μB": 0, "highest_filled_orbital": {"eV": 0.87, "percent_on_the_guest": 57}, "lowest_empty_orbital": {"eV": 1.88, "percent_on_the_guest": 0}}}}, "DD-RSH-CAM": {"moments_and_shares": "Hirshfeld's and Voronoi's, in our DFT code", "nearest_atoms_of_the_replaced_atom_Å": {"S": [2.54, 2.54, 2.54, 2.54, 2.54, 2.54]}, "by_charge": {"+1": {"nearest_atoms_Å": {"S": [2.37, 2.39, 2.39, 2.42, 2.43, 2.44]}, "guest_off_its_site_Å": 0.06, "largest_move_of_a_host_atom_Å": 0.15, "the_cell's_moment_μB": 3, "moment_on_the_guest_μB": 2.15, "highest_filled_orbital": {"eV": -0.27, "percent_on_the_guest": 2}, "lowest_empty_orbital": {"eV": 0.83, "percent_on_the_guest": 54}}, "0": {"nearest_atoms_Å": {"S": [2.38, 2.42, 2.43, 2.43, 2.44, 2.44]}, "guest_off_its_site_Å": 0.02, "largest_move_of_a_host_atom_Å": 0.15, "the_cell's_moment_μB": 2, "moment_on_the_guest_μB": 1.63, "highest_filled_orbital": {"eV": -0.19, "percent_on_the_guest": 1}, "lowest_empty_orbital": {"eV": 1.64, "percent_on_the_guest": 54}}, "-1": {"nearest_atoms_Å": {"S": [2.45, 2.44, 2.45, 2.45, 2.47, 2.47]}, "guest_off_its_site_Å": 0.0, "largest_move_of_a_host_atom_Å": 0.1, "the_cell's_moment_μB": 1, "moment_on_the_guest_μB": 0.91, "highest_filled_orbital": {"eV": 0.15, "percent_on_the_guest": 32}, "lowest_empty_orbital": {"eV": 2.22, "percent_on_the_guest": 0}}, "-2": {"nearest_atoms_Å": {"S": [2.46, 2.46, 2.47, 2.48, 2.5, 2.5]}, "guest_off_its_site_Å": 0.11, "largest_move_of_a_host_atom_Å": 0.14, "the_cell's_moment_μB": 0, "highest_filled_orbital": {"eV": 0.76, "percent_on_the_guest": 53}, "lowest_empty_orbital": {"eV": 2.1, "percent_on_the_guest": 0}}}}}, "structure": {"host": {"relaxed_in": "r²SCAN+rVV10", "relaxed_by": "our DFT code", "cell": {"a": 3.63, "c": 5.88}, "sites": [["Hf", "1a", 0, 0, 0], ["S", "2d", "1/3", "2/3", 0.2446]], "starting_structure": "a calculated one from the Materials Project"}, "defect_in_r²SCAN+rVV10": {"supercell_vectors_Å": [[10.891, 0.0, 0.0], [5.446, 9.432, 0.0], [0.0, 0.0, 11.76]], "the_16_nearest_atoms_from_the_guest_by_charge_Å": {"+1": [["S", 0.0, 1.98, 1.33], ["S", 1.73, -1.01, 1.34], ["S", -1.73, -1.01, 1.34], ["S", -1.71, 0.98, -1.45], ["S", 1.72, 0.98, -1.45], ["S", 0.01, -1.99, -1.45], ["Hf", 1.83, 3.14, -0.08], ["Hf", -3.63, 0.0, -0.07], ["Hf", -1.8, -3.15, -0.07], ["Hf", 3.63, -0.01, -0.07], ["Hf", -1.83, 3.14, -0.09], ["Hf", 1.81, -3.16, -0.07], ["S", -3.62, 2.08, 1.36], ["S", 3.62, 2.09, 1.36], ["S", 0.0, -4.2, 1.36], ["S", 0.0, 4.18, -1.49]], "0": [["S", -0.01, 1.96, 1.34], ["S", 1.73, -1.04, 1.38], ["S", 1.72, 0.98, -1.44], ["S", -0.01, -2.02, -1.41], ["S", -1.76, -1.04, 1.37], ["S", -1.75, 0.98, -1.45], ["Hf", 3.57, -0.03, -0.04], ["Hf", 1.8, 3.11, -0.09], ["Hf", -3.6, -0.02, -0.04], ["Hf", -1.84, 3.1, -0.09], ["Hf", 1.8, -3.15, -0.01], ["Hf", -1.81, -3.15, -0.01], ["S", 3.6, 2.07, 1.38], ["S", -3.63, 2.08, 1.38], ["S", -0.01, 4.18, -1.47], ["S", 3.61, -2.13, -1.46]], "-1": [["S", -0.03, 2.0, 1.41], ["S", 1.73, -1.03, 1.4], ["S", -1.74, 1.01, -1.4], ["S", 0.0, -2.02, -1.39], ["S", 1.75, 1.0, -1.46], ["S", -1.75, -1.03, 1.44], ["Hf", 1.76, 3.04, -0.04], ["Hf", 3.54, -0.03, -0.04], ["Hf", -3.55, -0.02, 0.03], ["Hf", -1.79, -3.11, 0.03], ["Hf", -1.82, 3.11, 0.0], ["Hf", 1.79, -3.13, 0.0], ["S", 3.6, 2.07, 1.41], ["S", -3.62, -2.1, -1.42], ["S", -0.02, 4.19, -1.43], ["S", -3.65, 2.09, 1.43]], "-2": [["S", 0.08, 1.92, 1.52], ["S", -1.71, 0.88, -1.51], ["S", 1.82, 0.86, -1.45], ["S", -1.66, -1.15, 1.44], ["S", 1.77, -1.15, 1.37], ["S", 0.09, -2.12, -1.36], ["Hf", -1.64, 2.82, 0.0], ["Hf", 1.83, 2.85, 0.01], ["Hf", -3.41, -0.18, -0.01], ["Hf", 3.61, -0.2, -0.01], ["Hf", -1.66, -3.25, 0.01], ["Hf", 1.9, -3.31, 0.0], ["S", 0.1, 4.01, -1.42], ["S", -3.54, 1.91, 1.42], ["S", 3.72, 1.9, 1.42], ["S", -3.53, -2.28, -1.42]]}}}, "notes": {"on all the methods": ["Charges from +2 to −4 were calculated, in a supercell of 54 atoms whose images lie 10.9 Å apart. There, at one mean-value k-point, away from Γ, VASP relaxed 52 defect structures with PBEsol, and then, with r²SCAN+rVV10, the best at each charge that the defect held. A relaxation stops, often at its first step in the second functional, once it is predicted to gain under 4 meV more in the first or 8 meV in the second (16 after its first step), and that gain is counted. One that runs out of steps may have up to 50 meV left. The size correction (after Kumagai and Oba) uses a static permittivity of 5 to 36 by axis. Of the structures in PBEsol, 20 began from random distortions, at charges of +2, +1, 0, −1 and −2. Where PBEsol left other forms near the best there, the lowest few were relaxed in r²SCAN+rVV10 too. Last, two in PBEsol began from the best structure of a nearby charge. That stage found no clearly lower state that is counted. Since the first supercell's size can decide between close structures, one more of them, at a charge of −2, was relaxed in r²SCAN+rVV10 in a larger one too. No clearly lower state came of that.", "Only the nearest neighbours are listed, so longer bonds may be left out.", "Every value leaves out spin–orbit coupling, which in r²SCAN+rVV10 hardly changes the host's gap.", "The host was relaxed with its symmetry kept. On a coarser k-mesh that both codes took, VASP's gap with the supercell's PAW files differs from our DFT code's in HSE06 by −0.019 eV (−1.0%), and in DD-RSH-CAM by −0.070 eV (−3.4%). The conduction-band bottom is set by our DFT code's gap, so depths below it from VASP's cells would change by as much against VASP's own.", "DD-RSH-CAM's share of exact exchange comes from the electronic permittivity in r²SCAN, and wasn't made self-consistent. Fitted to the screening in the random-phase approximation on r²SCAN's bands, its inverse range is 1.31 Å⁻¹.", "The search can still miss a lower structure. In 91 settled defects of a random sample, twelve further random starting structures at each charge that they held lowered the least energy at some Fermi level by over 0.1 eV in 11, in r²SCAN's first supercell. The median of those falls was 0.4 eV (17% of the gap), and the largest 1.9 eV. Counting unstable charges too, 27 of 424 states fell by over 0.1 eV. This record's values include no such further random structures.", "To scale any error here, 0.1 eV is 5.4% of this crystal's gap in HSE06. The tests and other runs of ours that the methods' notes cite mostly used earlier builds of the programs."], "on r²SCAN+rVV10": ["Aligned by the mean electrostatic potential, HSE06's valence-band top lies 0.30 eV below r²SCAN+rVV10's, and its conduction-band bottom 0.20 eV above r²SCAN+rVV10's, whose gap is 1.35 eV with the supercell's settings. Unless it is said below, a deep level stays put while those edges move, so its depth changes by that edge's shift.", "With r²SCAN+rVV10, VASP also relaxed the states that are stable or nearly so in a larger supercell, of 108 atoms whose images lie 13.9 Å apart, and corrected them likewise. That changed their energies by +0.02 eV at +1, +0.06 eV at 0, −0.04 eV at −1 and −0.33 eV at −2. In that cell they and the perfect crystal were last relaxed with four k-points in place of one, which by itself changed their energies by up to 0.02 eV. One more state was run in that cell, but at a charge of +2, a filled level lies too near an empty one there to be sure that it holds its electrons, so its energy is less sure. The results include those changes, while the structures and the relaxation that follows a capture are the first cell's. Any other charge takes the change of the nearest one that was repeated. Counting from the valence-band top, the first cell alone gave (+1/0) at 0.27 eV; (0/−1) at 0.80 eV; (−1/−2) at 1.46 eV. A still larger cell might move (0/−1) and (−1/−2) by up to as much again, either way.", "At a charge of −2, it has 6 S at 2.44 to 2.52 Å, where Hf had 6 S at 2.54 Å. At a charge of −1, with one unpaired electron and 83% of the atoms' spin on one Ru, it has 6 S at 2.45 to 2.49 Å, where Hf had 6 S at 2.54 Å. At a charge of 0, with two unpaired electrons and 79% of the atoms' spin on one Ru, it has 6 S at 2.38 to 2.47 Å, where Hf had 6 S at 2.54 Å. At a charge of +1, with three unpaired electrons and 68% of the atoms' spin on one Ru, it has 6 S at 2.39 to 2.46 Å, where Hf had 6 S at 2.54 Å.", "The atoms then move, by 2.2 amu^½ Å in mass-weighted distance, and give 0.35 eV to phonons, so the emission peaks at 0.81 eV. Of that relaxation, 0.20 eV is the correction for the cell's size, mostly for the ions' polarisation beyond it. The motion and its forces are only those within the cell. By the forces that set off that motion, the phonons' mean energy is 27 meV, and so the Huang–Rhys factor is 13. That makes the band 0.23 eV wide at half its height in the cold, and 0.33 eV at 300 K. The two states' parabolas cross 0.46 eV up, which is the classical barrier to capture without light. Any error in HSE06's gap passes into these energies. Stiff modes rule the phonons' mean energy, so the Huang–Rhys factor is a lower bound. This isn't the light of a transition within Ru's own d or f shells, which wasn't calculated. In our tests of an earlier version of this method in GaN, emission peaks were 0.15 to 0.9 eV too low, or 4 to 26% of its gap.", "Where Ru has a partly filled d or f shell, its levels are less sure, since r²SCAN misplaces such a shell. At a charge of +2 a state with two unpaired electrons lay lowest in PBEsol, but had some of its charge in a band. So the one that was kept, with no unpaired electrons, may be an excited state, and that charge more stable than it seems.", "The chemical potentials rest on energies at 0 K in r²SCAN+rVV10, by our DFT code, of the elements, the host and any competing phases, each relaxed within its symmetry and searched for lower magnetic states in small cells. Those phases were picked from lists of known and predicted crystals by earlier calculations and learned potentials' estimates, so one may have been missed. Unmeasured cells that seem to be only the host with a little of the guest weren't counted.", "The formation energy depends only on the difference between the two chemical potentials, and other pairs may give the same."], "on HSE06": ["Our DFT code then relaxed the perfect cell and six of the defect's structures in HSE06, on the same lattice but without dispersion forces. The perfect cell's atoms moved by up to 0.01 Å, which gained 0.01 eV, and the defect's structures were given the same moves beforehand. The valence-band top and the gap of 1.86 eV are HSE06's by our DFT code for the crystal's own cell, whose atoms were relaxed likewise, but on a k-mesh and with its symmetry kept. That widened the gap by 0.01 eV.", "At each structure's end our DFT code searched for a lower electronic state, with the net spin free. The atoms were held in that search, so it can miss a state that is lower only once they have moved. At a charge of +2 it found a state 0.29 eV lower, with a net moment of 2.0 μB, which isn't counted, since a carrier is in a band or a wide orbital there, which gains too much by exchange with itself in so small a cell.", "With r²SCAN+rVV10, VASP also relaxed the states that are stable or nearly so in a larger supercell, of 108 atoms whose images lie 13.9 Å apart, and corrected them likewise. That changed their energies by +0.02 eV at +1, +0.06 eV at 0, −0.04 eV at −1 and −0.33 eV at −2. In that cell they and the perfect crystal were last relaxed with four k-points in place of one, which by itself changed their energies by up to 0.02 eV. One more state was run in that cell, but at a charge of +2, a filled level lies too near an empty one there to be sure that it holds its electrons, so its energy is less sure. HSE06 wasn't run in that cell, and its energies at those charges are given the same changes. A still larger cell might move a level by up to as much again, either way. Any other charge takes the change of the nearest one that was repeated.", "As the Fermi level rises through the gap, the defect's charge goes from 0 to −1, then −2. (0/−1) lies 0.60 eV above the valence-band top and 1.26 eV below the conduction-band bottom. (−1/−2) lies 1.30 eV above the valence-band top and 0.56 eV below the conduction-band bottom. No positive state was found to be stable in the gap (though the crossing (+1/0) lies only 0.01 eV inside the valence band).", "Counting from the valence-band top, the study from r²SCAN+rVV10's energies, in HSE06's gap of 1.85 eV on r²SCAN's structure, has (+1/0) at 0.31 eV; (0/−1) at 0.69 eV; (−1/−2) at 1.17 eV.", "At a charge of −2, it has 6 S at 2.45 to 2.50 Å, where Hf had 6 S at 2.55 Å. At a charge of −1, with one unpaired electron and 80% of the atoms' spin on one Ru, it has 6 S at 2.44 to 2.48 Å, where Hf had 6 S at 2.55 Å. At a charge of 0, with two unpaired electrons and 75% of the atoms' spin on one Ru, it has 6 S at 2.37 to 2.45 Å, where Hf had 6 S at 2.55 Å.", "The defect's own relaxation in HSE06 gained 0.09 eV at +2, 0.06 eV at +1, 0.04 eV at 0, 0.03 eV at −1 and 0.04 eV at −2.", "At a charge of 0 the defect can capture an electron from the conduction-band bottom, which frees 1.26 eV. The atoms then move, by 2.0 amu^½ Å in mass-weighted distance, and give 0.33 eV to phonons, so the emission peaks at 0.93 eV. Of that relaxation, 0.20 eV is the correction for the cell's size, mostly for the ions' polarisation beyond it. The motion and its forces are only those within the cell. By the forces that set off that motion, the phonons' mean energy is 31 meV, and so the Huang–Rhys factor is 11. That makes the band 0.24 eV wide at half its height in the cold, and 0.33 eV at 300 K. The two states' parabolas cross 0.65 eV up, which is the classical barrier to capture without light. Any error in HSE06's gap passes into these energies. Stiff modes rule the phonons' mean energy, so the Huang–Rhys factor is a lower bound. This isn't the light of a transition within Ru's own d or f shells, which wasn't calculated. This hybrid's light, as it's calculated here, wasn't checked against measurement.", "Where Ru has a partly filled d or f shell, its levels are less sure, since its starting structures and spins come from semilocal functionals, and a hybrid too can misplace such a shell.", "These further numbers aren't settled. Another state at a charge of +2 isn't counted, since some of the charge is in a band. If it is counted, then by HSE06's own states, at +2, +1, 0, −1 and −2, (+2/0) lies 0.01 eV above the valence-band top. The energy of so spread a hole depends on the cell. At its one k-point, the perfect crystal's highest filled level lies 0.20 eV below the valence-band top, and the hole gains up to 0.11 eV by exchange with itself."], "on DD-RSH-CAM": ["Our DFT code then relaxed the perfect cell and six of the defect's structures in DD-RSH-CAM, on the same lattice but without dispersion forces. The perfect cell's atoms moved by up to 0.01 Å, which gained 0.02 eV, and the defect's structures were given the same moves beforehand. The valence-band top and the gap of 2.07 eV are DD-RSH-CAM's by our DFT code for the crystal's own cell, whose atoms were relaxed likewise, but on a k-mesh and with its symmetry kept. That hardly changed the gap. DD-RSH-CAM's share of exact exchange falls from 100% at short range to 13% at long range, which is the inverse of the crystal's electronic permittivity, and is half way between at 0.4 Å. Where a band edge is made of d levels whose shell isn't full, DD-RSH-CAM's gap can be far too wide: by 1 to 3 eV in the monoxides from MnO to NiO (Liu et al., 2020, J. Phys.: Condens. Matter 32, 015502). In our tests it is 0.7 eV too wide in TiO₂, whose shell is empty, and in LiCoO₂, whose cobalt has no moment, it is 6.5 eV where HSE06 gives 4.2.", "At each structure's end our DFT code searched for a lower electronic state, with the net spin free. The atoms were held in that search, so it can miss a state that is lower only once they have moved. At a charge of +2 it found a state 0.46 eV lower, with a net moment of 2.0 μB, which isn't counted, since a carrier is in a band or a wide orbital there, which gains too much by exchange with itself in so small a cell.", "With r²SCAN+rVV10, VASP also relaxed the states that are stable or nearly so in a larger supercell, of 108 atoms whose images lie 13.9 Å apart, and corrected them likewise. That changed their energies by +0.02 eV at +1, +0.06 eV at 0, −0.04 eV at −1 and −0.33 eV at −2. In that cell they and the perfect crystal were last relaxed with four k-points in place of one, which by itself changed their energies by up to 0.02 eV. One more state was run in that cell, but at a charge of +2, a filled level lies too near an empty one there to be sure that it holds its electrons, so its energy is less sure. DD-RSH-CAM wasn't run in that cell, and its energies at those charges are given the same changes. A still larger cell might move a level by up to as much again, either way. Any other charge takes the change of the nearest one that was repeated.", "As the Fermi level rises through the gap, the defect's charge goes from +1 to 0, then −1, then −2. (+1/0) lies 0.08 eV above the valence-band top and 1.99 eV below the conduction-band bottom. (0/−1) lies 0.75 eV above the valence-band top and 1.32 eV below the conduction-band bottom. (−1/−2) lies 1.51 eV above the valence-band top and 0.56 eV below the conduction-band bottom.", "Counting from the valence-band top, the study from r²SCAN+rVV10's energies, in HSE06's gap of 1.9 eV, has (+1/0) at 0.31 eV; (0/−1) at 0.69 eV; (−1/−2) at 1.17 eV.", "At a charge of −2, it has 6 S at 2.46 to 2.50 Å, where Hf had 6 S at 2.55 Å. At a charge of −1, with one unpaired electron and 86% of the atoms' spin on one Ru, it has 6 S at 2.44 to 2.47 Å, where Hf had 6 S at 2.55 Å. At a charge of 0, with two unpaired electrons and 81% of the atoms' spin on one Ru, it has 6 S at 2.38 to 2.44 Å, where Hf had 6 S at 2.55 Å. At a charge of +1, with three unpaired electrons and 71% of the atoms' spin on one Ru, it has 6 S at 2.37 to 2.44 Å, where Hf had 6 S at 2.55 Å.", "The defect's own relaxation in DD-RSH-CAM gained 0.09 eV at +2, 0.05 eV at +1, 0.04 eV at 0, 0.03 eV at −1 and 0.04 eV at −2.", "At a charge of 0 the defect can capture an electron from the conduction-band bottom, which frees 1.32 eV. The atoms then move, by 1.8 amu^½ Å in mass-weighted distance, and give 0.33 eV to phonons, so the emission peaks at 0.98 eV. Of that relaxation, 0.19 eV is the correction for the cell's size, mostly for the ions' polarisation beyond it. The motion and its forces are only those within the cell. By the forces that set off that motion, the phonons' mean energy is 33 meV, and so the Huang–Rhys factor is 10. That makes the band 0.25 eV wide at half its height in the cold, and 0.33 eV at 300 K. The two states' parabolas cross 0.73 eV up, which is the classical barrier to capture without light. Any error in DD-RSH-CAM's gap passes into these energies. Stiff modes rule the phonons' mean energy, so the Huang–Rhys factor is a lower bound. This isn't the light of a transition within Ru's own d or f shells, which wasn't calculated. This hybrid's light, as it's calculated here, wasn't checked against measurement.", "Where Ru has a partly filled d or f shell, its levels are less sure, since its starting structures and spins come from semilocal functionals, and a hybrid too can misplace such a shell.", "These further numbers aren't settled. Another state at a charge of +2 isn't counted, since some of the charge is in a band. If it is counted, then by DD-RSH-CAM's own states, at +2, +1, 0, −1 and −2, (+2/0) lies 0.11 eV above the valence-band top. The energy of so spread a hole depends on the cell. At its one k-point, the perfect crystal's highest filled level lies 0.21 eV below the valence-band top, and the hole gains up to 0.23 eV by exchange with itself.", "The level (+1/0) lies so near the valence-band top that the charge +1 may not be stable."]}, "run_times": ["HSE06 single point, with a search for lower states, in our DFT code, 2 runs (54 atoms): 369 to 957 s each on 8 vCPUs (AMD EPYC).", "HSE06 relaxation, with a search for lower states, in our DFT code, 7 runs (54 atoms): 183 to 2,218 s each on 8 vCPUs (AMD EPYC, Intel Xeon).", "HSE06 band edges of the host in our DFT code, 2 runs (3 atoms): 8 to 14 s each on 16 vCPUs (AMD EPYC, Intel Xeon).", "HSE06 relaxation of the host's own cell in our DFT code (3 atoms): 13 s on 8 vCPUs (Intel Xeon).", "DD-RSH-CAM single point, with a search for lower states, in our DFT code, 2 runs (54 atoms): 1,456 to 1,512 s each on 8 vCPUs (AMD EPYC, Intel Xeon).", "DD-RSH-CAM relaxation, with a search for lower states, in our DFT code, 7 runs (54 atoms): 277 to 9,969 s each on 8 vCPUs (AMD EPYC, Intel Xeon).", "DD-RSH-CAM band edges of the host in our DFT code, 2 runs (3 atoms): 10 to 20 s each on 16 vCPUs (AMD EPYC, Intel Xeon).", "DD-RSH-CAM relaxation of the host's own cell in our DFT code (3 atoms): 11 s on 8 vCPUs (AMD EPYC).", "HSE06 single point of a reference in our DFT code, 2 runs (2 atoms): 35 to 97 s each on 8 vCPUs (AMD EPYC, Intel Xeon).", "r²SCAN+rVV10 single point, with a search for lower states, in our DFT code, 5 runs (54 atoms): 51 to 321 s each on 8 vCPUs (AMD EPYC, Intel Xeon).", "r²SCAN+rVV10 single point of a reference in our DFT code, 2 runs (2 atoms): 4 to 7 s each on 8 vCPUs (AMD EPYC).", "G₀W₀ of the host in our DFT code (3 atoms): 27 s on 16 vCPUs (Intel Xeon).", "G₀W₀ of a doped supercell in our DFT code (54 atoms): 316 s on 16 vCPUs (Intel Xeon)."]}